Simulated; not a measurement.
{"material": "Fm-3m SrF₂(110) on Pnma SrRuO₃(100)", "what": "A dielectric film's permittivity, and the inverse capacitance of its ideal interface, calculated in r²SCAN+rVV10", "check_against_measurements": "The interface capacitance from this method failed its check against measurements, so it is only an ideal, abrupt interface's and shouldn't be taken for a real device's. On six measured capacitors it did worse than guessing, being about 60 m²/F too low for two of amorphous Al₂O₃, for which sapphire stood in, and from 7 too low to 9 too high for the others. The permittivities were far better than guessing, but also missed the bars that were set beforehand: the static one through a few crystals with soft modes, and the electronic one narrowly.", "cell": {"method": "Both lattices are from r²SCAN+rVV10 in VASP, and the electrode is strained to fit the film. This is the pair's smallest fit, whose faces needn't be those that would grow. The learned potential PET-MAD, with D3's dispersion, relaxed 30 placings and chose the endings and how the two lie. The potential has no spin, so it held the electrode rigid, with stand-ins for any Fe or Co. r²SCAN+rVV10 in our DFT code then relaxed the stack to 0.01 eV/Å, within any symmetry that it nearly had, and with the electrode's last 3 Å held where that potential left it. In DFT the electrode started as a ferromagnet. It wasn't searched for unstable modes, and nothing tests whether the two would react.", "film": {"bulk_lattice_lengths_A": [5.774, 5.774, 5.774], "atoms": 66, "thickness_between_outer_atoms_A": 22.0, "plane_at_the_interface_before_relaxing": "2 Sr and 4 F"}, "electrode": {"bulk_lattice_lengths_A": [5.531, 7.848, 5.568], "atoms": 50, "thickness_between_outer_atoms_A": 13.3, "plane_at_the_interface_before_relaxing": "1 Sr and 2 O and 2 Ru", "strain_in_the_plane": "+4.0% and +3.7%"}, "shortest_distance_across": "2.19 Å, from the electrode's Ru to the film's F"}, "definitions": "The permittivity is along the film's normal. For a film of thickness t, 1/C per area is t/(ε ε₀) plus this one interface's inverse capacitance, and a capacitor's other interface adds its own. t counts from where the film would begin if all its atoms had the density of its middle, and each Å by which that plane is moved into the film adds 11.29/ε m²/F. A negative value only means that the film acts thinner than t. The added oxide thickness is the same quantity in Å of SiO₂. The electrode's imperfect screening is included. A small part of that, the Fermi level's rise within its bands, was worked out from its levels outside the program. Here t counts from 0.71 Å above the electrode's highest atom. Our DFT code's own output counts t from the input's dielectric_boundary, midway between the two sides, and lacks that small part, so it prints another value.", "with_relaxed_ions": {"method": "r²SCAN+rVV10, on 5×3 k-points with 0.15 eV of Gaussian smearing. A charged sheet over the film draws in 3×10¹² electrons per cm², and the values come from a straight line through the potential's change in the film. The ions relax in its field, at 0 K, with the film free along its normal and in shear but clamped in its plane. Constant forces cancel those that the first relaxation left.", "program": "Our DFT code (PAW, 500 eV)", "known_error": "The permittivity was a median of 4% from measurements at room temperature, on 39 crystals, but four of the five measured above 30 came out 18 to 110% too high. The inverse capacitance failed its check, and in trials on about 40 stacks a thicker film, a tighter relaxation or an electrode's finer k-mesh moved it by up to 0.8 m²/F, but for one that then fell into another structure.", "warnings": ["Some of these results are doubtful; see the notes after them."], "moment_of_the_cell_bohr_magnetons": 20.0, "errors_from_the_lines_bend_and_any_leak_alone": {"permittivity": 0.1, "inverse_capacitance_m2_per_F": 0.4}, "static_permittivity": 6.44, "inverse_interface_capacitance_m2_per_F": -0.7, "added_oxide_thickness_A": -0.2, "notes_on_the_results": {"warnings": ["The gate stack's results may be inaccurate because the permittivity varies by 2.3% near the middle of the film. Use a thicker film of one material."]}}, "with_frozen_ions": {"method": "r²SCAN+rVV10, on 5×3 k-points with 0.15 eV of Gaussian smearing. A charged sheet over the film draws in 3×10¹² electrons per cm², and the values come from a straight line through the potential's change in the film. The ions are frozen.", "program": "Our DFT code (PAW, 500 eV)", "known_error": "The permittivity was 5% too high on average, against 36 measured crystals. This inverse capacitance wasn't compared with measurements. A k-mesh twice as fine moved it by up to 0.3 m²/F on ten electrodes. VASP repeated it within 0.5 on five of the six stacks that had a value in both codes.", "moment_of_the_cell_bohr_magnetons": 20.0, "errors_from_the_lines_bend_and_any_leak_alone": {"permittivity": 0.001, "inverse_capacitance_m2_per_F": 0.03}, "electronic_permittivity": 2.18, "inverse_interface_capacitance_m2_per_F": 3.3, "added_oxide_thickness_A": 1.1}, "bulk_crystal": {"method": "The dielectric response of the film's bulk crystal in r²SCAN+rVV10, along the film's normal, at 0 K and in a fixed cell", "program": "our DFT code", "known_error": "Against measurements, the electronic value was 5% too high on average (41 crystals). The static one was a median of 5% off (43), but up to 60% too high where a mode is soft, and over three times too high in rutile.", "pressure_at_this_lattice_GPa": -0.4, "static_permittivity": 6.49, "electronic_permittivity": 2.18}, "structure": {"about": "As relaxed above. The first 66 atoms are the film's.", "cell_in_the_plane_A": [[0.0, 5.774], [-8.165, 0.0]], "symbols": "Sr F F Sr F F Sr F F Sr F F Sr F F Sr F F Sr F F Sr F F Sr F F Sr F F Sr F F Sr F F Sr F F Sr F F Sr F F Sr F F Sr F F Sr F F Sr F F Sr F F Sr F F Sr F F Sr O O O O Sr O Ru Ru O Sr O O O O Sr O Ru Ru O Sr O O O O Sr O Ru Ru O Sr O O O O Sr O Ru Ru O Sr O O O O Sr O Ru Ru O", "positions_A": "-4.09 5.85 41.23; -2.05 1.44 41.35; -2.05 4.49 41.35; -2.05 2.96 39.40; -4.09 4.40 39.31; -4.09 1.52 39.31; -4.09 0.08 37.27; -2.05 1.52 37.31; -2.05 4.41 37.31; -2.05 2.96 35.28; -4.09 4.40 35.26; -4.09 1.52 35.26; -4.09 0.08 33.23; -2.05 1.52 33.23; -2.05 4.41 33.23; -2.04 2.96 31.20; -4.09 4.40 31.20; -4.09 1.52 31.20; -4.09 0.08 29.18; -2.04 1.52 29.16; -2.05 4.41 29.16; -2.03 2.96 27.12; -4.09 4.40 27.15; -4.09 1.53 27.16; -4.09 0.08 25.19; -2.06 1.52 25.09; -2.05 4.41 25.08; -1.97 2.97 23.05; -4.09 4.36 23.13; -4.09 1.64 23.21; -4.09 0.17 21.41; -2.35 4.38 20.55; -2.14 1.66 20.86; -0.01 5.85 41.23; -6.13 1.44 41.35; -6.13 4.49 41.35; -6.13 2.96 39.40; -8.17 4.41 39.31; -8.17 1.52 39.31; -0.01 0.08 37.27; -6.13 1.52 37.31; -6.13 4.41 37.31; -6.13 2.96 35.28; -0.01 4.40 35.26; -0.01 1.52 35.26; -0.01 0.08 33.22; -6.13 1.52 33.23; -6.13 4.41 33.23; -6.13 2.96 31.20; -0.01 4.41 31.19; -0.01 1.52 31.19; -0.01 0.08 29.14; -6.13 1.52 29.16; -6.13 4.41 29.16; -6.15 2.96 27.12; -0.01 4.41 27.10; -0.01 1.51 27.10; -0.01 0.08 25.00; -6.12 1.52 25.09; -6.13 4.41 25.08; -6.21 2.97 23.05; -0.01 4.37 23.00; -0.01 1.62 23.14; -0.01 3.25 19.34; -5.83 4.38 20.55; -6.04 1.66 20.86; -0.01 0.29 6.00; -2.28 4.77 7.05; -5.90 4.77 7.05; -1.81 1.88 7.36; -6.36 1.88 7.36; -4.09 3.17 8.41; -0.01 5.72 8.51; -6.13 0.27 8.53; -2.05 0.27 8.53; -4.09 0.59 8.55; -0.01 3.14 8.65; -2.25 4.39 9.75; -5.93 4.39 9.75; -1.83 1.52 10.14; -6.35 1.52 10.14; -4.09 0.27 11.14; -0.01 3.43 11.28; -6.12 3.14 11.25; -2.06 3.14 11.25; -4.09 2.85 11.26; -0.01 0.22 11.31; -2.25 4.79 12.40; -5.93 4.79 12.40; -1.86 1.90 12.82; -6.32 1.90 12.82; -4.09 3.11 13.85; -0.01 5.74 13.93; -6.13 0.26 13.91; -2.05 0.26 13.91; -4.09 0.55 13.91; -0.01 3.18 13.97; -2.24 4.38 15.05; -5.94 4.38 15.05; -1.86 1.46 15.51; -6.32 1.46 15.51; -4.09 0.22 16.47; -0.01 3.47 16.62; -6.15 3.13 16.57; -2.03 3.13 16.57; -4.09 2.82 16.57; -0.01 0.22 16.62; -2.27 4.70 17.78; -5.90 4.70 17.78; -1.80 2.00 18.21; -6.38 2.00 18.21; -4.09 3.11 19.02; -0.01 5.78 19.29; -6.18 0.29 19.15; -2.00 0.29 19.15; -4.09 0.59 19.07"}, "run_times": ["structure search with the learned potential PET-MAD and D3 (116 atoms): 216 s on 16 vCPUs (AMD EPYC).", "r²SCAN+rVV10 relaxation of the stack in our DFT code (116 atoms): 471 s on 16 vCPUs (AMD EPYC).", "r²SCAN+rVV10 gating of the stack with frozen ions in our DFT code (116 atoms): 870 s on 16 vCPUs (AMD EPYC).", "r²SCAN+rVV10 gating of the stack with relaxed ions in our DFT code (116 atoms): 1,588 s on 32 vCPUs (AMD EPYC).", "r²SCAN+rVV10 dielectric response of the bulk crystal in our DFT code (3 atoms): 11 s on 16 vCPUs (AMD EPYC)."]}